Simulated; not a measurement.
{"formula": "Hf2FeNi9", "space_group": "P4/mmm", "property": "Bader charges", "method": {"name": "r²SCAN, with Bader's analysis of the density", "program": "our DFT code", "known_error": "In our tests on over 100 crystals, our DFT code's and VASP's mean charges of an element differed by 0.01 e in the median, and by about 0.3 e at most, in perchlorates, where our DFT code's match a calculation with all the electrons."}, "notes": ["Sites are numbered by element in the order of the structure's list, and are given only where an element's atoms differ by 0.05 e or more.", "A Bader charge is not an oxidation state: in a salt it's usually smaller, and in an alloy it also counts how the atoms share the space.", "Our own script averages the atoms' charges, and gives any maximum of the density on a bond between two like atoms of a non-metal or metalloid to those atoms.", "Electrons between the atoms, as in an electride, count as an atom's unless the density has a maximum there.", "The values leave out spin–orbit coupling.", "The remaining notes are on the crystal's structure and ground state.", "r²SCAN puts the magnetic metals Cr, Fe and Co too low in energy beside many of their compounds, so one that has been made can seem unstable, most of all where that element is among its competing phases.", "r²SCAN can give a metal moments that are too large, or that the real one lacks, and can choose the wrong order."], "caution": "The crystal's structure or ground state is in some doubt; see the notes after the results.", "values": {"mean_charges_e": {"Hf": 1.59, "Fe": 0.55, "Ni": -0.42}, "charges_of_unlike_sites_e": {"Ni1": -0.15, "Ni2": -0.51, "Ni3": -0.55, "Ni4": -0.36}, "mean_basin_volumes_Å3": {"Hf": 11.9, "Fe": 10.3, "Ni": 12.3}}, "structure": {"cell": {"a": 3.648, "c": 10.847}, "sites": [["Hf", "2g", 0, 0, 0.3266], ["Fe", "1a", 0, 0, 0], ["Ni", "1c", 0.5, 0.5, 0], ["Ni", "2e", 0, 0.5, 0.5], ["Ni", "2h", 0.5, 0.5, 0.3287], ["Ni", "4i", 0, 0.5, 0.1537]], "relaxed_in": "r²SCAN", "starting_structure": "a calculated one from the Alexandria database"}, "ground_state": {"method": "r²SCAN", "program": "our DFT code", "energy_above_hull_meV_per_atom": 40, "magnetic_order": "ferromagnetic", "kind_of_order_is_decided_in_this_method": false}, "notes_on_the_results": {"notes": ["The remaining notes are on the crystal's structure and ground state.", "The magnetic order is undecided, since the lowest states are too close to rank with confidence."]}, "run_times": {"this_property": ["Our DFT code, r²SCAN single point with Bader charges (12 atoms, 784 k-points, spin-polarised): 80 s on 16 vCPUs (AMD EPYC)."]}}